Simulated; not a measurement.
{"formula": "HfS2", "space_group": "Fd-3m", "property": "surface energy and band edges", "of": {"face": "(1 1 1)", "termination": "half a plane of Hf, with 4 S at 1.53 Å beneath it as cut"}, "method": {"name": "r²SCAN on a slab, with HSE06 for the band edges that are marked so", "program": "dft", "known_error": "In our tests on ten faces, ionisation energies were on average 0.4 eV off in HSE06 and 0.8 in r²SCAN, and up to 1.1 and 1.7 too low (MgO), and seven faces' affinities 0.3 and 0.4 eV off on average, and up to 0.9 and 1.2; the surface energy is untested."}, "notes": ["The band edges are the crystal's own, and leave out the face's states in the gap.", "The cut leaves half of one plane on each side, and a face that ends in a whole plane can have very different values.", "The cut breaks 6.5 Hf–S (2.55 Å) bonds per nm², for the two new faces together.", "The slab is bare and stoichiometric. A learned potential (PET-OMat) chose its cut and starting positions, from which r²SCAN relaxed it, with its middle held. A reconstruction may have been missed.", "The values leave out spin–orbit coupling."], "values": {"surface_energy_J_per_m2": 0.87, "ionisation_energy_eV": 4.79, "electron_affinity_eV": 3.84, "ionisation_energy_hse06_eV": 5.07, "electron_affinity_hse06_eV": 3.64, "gap_at_face_eV": 0.78, "filled_surface_states_above_valence_top_eV": 0.17, "tensile_surface_stress_averaged_over_directions_N_per_m": -0.4, "outer_atoms_move_out_from_slab_middle_A": {"Hf": -0.38}}, "structure": {"origin_choice": 2, "cell": {"a": 10.359}, "sites": [["Hf", "16c", 0, 0, 0], ["S", "32e", 0.246, 0.246, 0.246]], "relaxed_in": "r²SCAN", "starting_structure": "a calculated one from the Alexandria database", "slab": {"atoms": 72, "thickness_A": 17.9, "surface_cell": {"a": 7.33, "b": 12.69, "gamma": 90.0}}}, "ground_state": {"method": "r²SCAN", "program": "dft", "energy_above_hull_meV_per_atom": 9, "magnetic_order": "none"}, "notes_on_the_results": {"notes": ["The remaining notes are on the crystal's structure and ground state.", "The crystal lies 9 meV per atom above another structure of this formula, one from the Materials Project in space group P-3m1.", "At its size, the gap in r²SCAN is typically 20 to 40% too narrow, by our tests, and can be under half the real one."]}, "run_times": {"this_property": ["The learned potential PET-OMat, first guess at the structure, which DFT may not use (12 atoms): 8 s on 4 vCPUs (Intel Xeon).", "The learned potential PET-OMat, screening and relaxations of candidate slabs, 3 runs (at most 128 atoms): from 78 s (1 face) to 4.8 min (8 faces) on 16 vCPUs (AMD EPYC), summing to 8.1 min.", "r²SCAN relaxation in a fixed cell, 6 runs (cell with vacuum): from 18 s (24 atoms, 16 k-points, 4 steps) to 1.8 min (72 atoms, 8 k-points, 6 steps) on 16 vCPUs (AMD EPYC), summing to 5.4 min.", "r²SCAN single point, 7 runs: from 18 s (12 atoms, 112 k-points) to 61 s (24 atoms, 72 k-points) on 4 vCPUs (AMD EPYC), summing to 3.8 min.", "r²SCAN single point, 5 runs (cell with vacuum): from 18 s (36 atoms, 12 k-points) to 59 s (60 atoms, 12 k-points) on 16 vCPUs (AMD EPYC), summing to 3.1 min.", "r²SCAN single point with band energies, 3 runs (cell with vacuum): from 22 s (36 atoms, 16 k-points, bands at 10 k-points) to 1.7 min (72 atoms, 12 k-points, bands at 14 k-points) on 16 vCPUs (AMD EPYC), summing to 3.2 min.", "r²SCAN single point with band energies (12 atoms, 4×4×4 k-mesh, bands at 1 k-point): 10 s on 4 vCPUs (AMD EPYC).", "HSE06 single point (12 atoms, 4×4×4 k-mesh): 16 s on 16 vCPUs (AMD EPYC).", "HSE06 single point, 3 runs (cell with vacuum): from 4.6 min (24 atoms, 9 k-points) to 85 min (48 atoms, 6 k-points) on 16 vCPUs (AMD EPYC), summing to 1.9 h.", "Together these used 36 vCPU-hours.", "These runs were for 3 cuts of its faces together."]}}